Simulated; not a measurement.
{"series": "dissociative adsorption, as the site changes (reaction: Ge₂H₆(g) → GeH₃* + GeH₃*; crystal: Si; face: (110); cover of the other sites: H)", "what_changes": "the site", "about": "These values are gathered from the members' own records, and the series may have further members that aren't given here. A pair of members is compared in the methods that have both. The methods disagree on it if two put it in opposite orders, each by more than any stated margin, and it's otherwise too close to tell if one is within that margin. Signs are counted likewise. A percentage is null where the mean size is within the margin. Agreement between methods doesn't show that they're right.", "quantities": [{"quantity": "the adsorption energy, in eV", "methods_and_checks": [{"for": ["at two bonded surface atoms (bare Si and bare Si)"], "about": "Plane-wave PAW DFT on slabs in the DFT code, with no zero-point terms. A learned potential proposed the structures, r²SCAN+rVV10 converged them, and any other method is a single point on those. This sort of step missed our check against measurements. Against 3 measured activation energies of hydrides' and HCl's sticking on Si(001) and Ge(001), with zero-point terms added and the lowest of our mechanisms for each, r²SCAN+rVV10 was off by 0.33 eV on average (98% of their mean size), and too low in each. On the same structures the error was 0.26 eV (77%) in HSE06-D3(BJ), 0.21 eV (62%) in rev-vdW-DF2, 0.19 eV (57%) in RPBE. An apparent activation energy of sticking is only a rough measure of the saddle's energy from the gas. RPBE has no dispersion term, so can put a state that dispersion binds, as it does a large adsorbed molecule, far too high. The methods' agreement is therefore also counted without it. A value “on a cluster” is a hybrid's on the slab, corrected to the named method on a cluster that is cut from it, and so isn't independent of that hybrid's."}, {"for": ["at two top atoms that face each other across a trough (bare Si and bare Si)"], "about": "Plane-wave PAW DFT on slabs in the DFT code, with no zero-point terms. A learned potential proposed the structures, r²SCAN+rVV10 converged them, and any other method is a single point on those. This sort of step missed our check against measurements. Against 3 measured activation energies of hydrides' and HCl's sticking on Si(001) and Ge(001), with zero-point terms added and the lowest of our mechanisms for each, r²SCAN+rVV10 was off by 0.33 eV on average (98% of their mean size), and too low in each. On the same structures the error was 0.26 eV (77%) in HSE06-D3(BJ), 0.21 eV (62%) in rev-vdW-DF2, 0.19 eV (57%) in RPBE. An apparent activation energy of sticking is only a rough measure of the saddle's energy from the gas. RPBE has no dispersion term, so can put a state that dispersion binds, as it does a large adsorbed molecule, far too high. The methods' agreement is therefore also counted without it."}], "members": [{"member": "at two bonded surface atoms (bare Si and bare Si)", "note": "Its own record lists a doubt.", "r²SCAN+rVV10": -0.54, "CCSD(T) on a cluster": -0.51, "HSE06-D3(BJ)": -0.69, "rev-vdW-DF2": -0.51, "RPBE": 0.13, "ωB97M-V on a cluster": -0.59}, {"member": "at two top atoms that face each other across a trough (bare Si and bare Si)", "note": "Its own record lists a doubt.", "r²SCAN+rVV10": -0.31, "HSE06-D3(BJ)": -0.53, "rev-vdW-DF2": -0.5, "RPBE": 0.24}], "agreement": {"margin": 0.03, "all methods but CCSD(T) on a cluster and RPBE and ωB97M-V on a cluster": {"on_each_member's_sign": {"agree": 2, "disagree": 0}, "on_each_pair's_order": {"agree": 0, "disagree": 0, "too_close_to_tell": 1}}, "all methods": {"on_each_member's_sign": {"agree": 0, "disagree": 2}, "on_each_pair's_order": {"agree": 0, "disagree": 0, "too_close_to_tell": 1}}, "HSE06-D3(BJ) against r²SCAN+rVV10": {"on_each_member's_sign": {"agree": 2, "disagree": 0}, "on_each_pair's_order": {"agree": 1, "disagree": 0}, "mean_difference": -0.185, "mean_absolute_difference_as_percent_of_the_mean_size": 43.5, "mean_absolute_difference_in_changes_between_members_as_percent_of_their_mean_size": 30.4}, "rev-vdW-DF2 against r²SCAN+rVV10": {"on_each_member's_sign": {"agree": 2, "disagree": 0}, "on_each_pair's_order": {"agree": 0, "disagree": 0, "too_close_to_tell": 1}, "mean_difference": -0.08, "mean_absolute_difference_as_percent_of_the_mean_size": 25.9, "mean_absolute_difference_in_changes_between_members_as_percent_of_their_mean_size": 95.7}, "RPBE against r²SCAN+rVV10": {"on_each_member's_sign": {"agree": 0, "disagree": 2}, "on_each_pair's_order": {"agree": 1, "disagree": 0}, "mean_difference": 0.61, "mean_absolute_difference_as_percent_of_the_mean_size": 143.5, "mean_absolute_difference_in_changes_between_members_as_percent_of_their_mean_size": 52.2}}}, {"quantity": "the reaction energy, in eV", "methods_and_checks": [{"for": ["at two bonded surface atoms (bare Si and bare Si)"], "about": "Plane-wave PAW DFT on slabs in the DFT code, with no zero-point terms. A learned potential proposed the structures, r²SCAN+rVV10 converged them, and any other method is a single point on those. This sort of step missed our check against measurements. Against 3 measured activation energies of hydrides' and HCl's sticking on Si(001) and Ge(001), with zero-point terms added and the lowest of our mechanisms for each, r²SCAN+rVV10 was off by 0.33 eV on average (98% of their mean size), and too low in each. On the same structures the error was 0.26 eV (77%) in HSE06-D3(BJ), 0.21 eV (62%) in rev-vdW-DF2, 0.19 eV (57%) in RPBE. An apparent activation energy of sticking is only a rough measure of the saddle's energy from the gas. RPBE has no dispersion term, so can put a state that dispersion binds, as it does a large adsorbed molecule, far too high. The methods' agreement is therefore also counted without it. A value “on a cluster” is a hybrid's on the slab, corrected to the named method on a cluster that is cut from it, and so isn't independent of that hybrid's."}, {"for": ["at two top atoms that face each other across a trough (bare Si and bare Si)"], "about": "Plane-wave PAW DFT on slabs in the DFT code, with no zero-point terms. A learned potential proposed the structures, r²SCAN+rVV10 converged them, and any other method is a single point on those. This sort of step missed our check against measurements. Against 3 measured activation energies of hydrides' and HCl's sticking on Si(001) and Ge(001), with zero-point terms added and the lowest of our mechanisms for each, r²SCAN+rVV10 was off by 0.33 eV on average (98% of their mean size), and too low in each. On the same structures the error was 0.26 eV (77%) in HSE06-D3(BJ), 0.21 eV (62%) in rev-vdW-DF2, 0.19 eV (57%) in RPBE. An apparent activation energy of sticking is only a rough measure of the saddle's energy from the gas. RPBE has no dispersion term, so can put a state that dispersion binds, as it does a large adsorbed molecule, far too high. The methods' agreement is therefore also counted without it."}], "members": [{"member": "at two bonded surface atoms (bare Si and bare Si)", "note": "Its own record lists a doubt.", "r²SCAN+rVV10": -2.57, "HSE06-D3(BJ)": -2.77, "rev-vdW-DF2": -2.33, "RPBE": -1.48}, {"member": "at two top atoms that face each other across a trough (bare Si and bare Si)", "note": "Its own record lists a doubt.", "r²SCAN+rVV10": -2.35, "HSE06-D3(BJ)": -2.61, "rev-vdW-DF2": -2.33, "RPBE": -1.52, "ωB97M-V": -2.76}], "agreement": {"margin": 0.03, "all methods but RPBE": {"on_each_member's_sign": {"agree": 2, "disagree": 0}, "on_each_pair's_order": {"agree": 0, "disagree": 0, "too_close_to_tell": 1}}, "all methods": {"on_each_member's_sign": {"agree": 2, "disagree": 0}, "on_each_pair's_order": {"agree": 0, "disagree": 1}}, "HSE06-D3(BJ) against r²SCAN+rVV10": {"on_each_member's_sign": {"agree": 2, "disagree": 0}, "on_each_pair's_order": {"agree": 1, "disagree": 0}, "mean_difference": -0.23, "mean_absolute_difference_as_percent_of_the_mean_size": 9.3, "mean_absolute_difference_in_changes_between_members_as_percent_of_their_mean_size": 27.3}, "rev-vdW-DF2 against r²SCAN+rVV10": {"on_each_member's_sign": {"agree": 2, "disagree": 0}, "on_each_pair's_order": {"agree": 0, "disagree": 0, "too_close_to_tell": 1}, "mean_difference": 0.13, "mean_absolute_difference_as_percent_of_the_mean_size": 5.3, "mean_absolute_difference_in_changes_between_members_as_percent_of_their_mean_size": 100.0}, "RPBE against r²SCAN+rVV10": {"on_each_member's_sign": {"agree": 2, "disagree": 0}, "on_each_pair's_order": {"agree": 0, "disagree": 1}, "mean_difference": 0.96, "mean_absolute_difference_as_percent_of_the_mean_size": 39.0, "mean_absolute_difference_in_changes_between_members_as_percent_of_their_mean_size": 118.2}}}]}